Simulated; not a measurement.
{"formula": "Ti2Pd2Au2InAl", "space_group": "P-4m2", "property": "Bader charges", "method": {"name": "r²SCAN, with Bader's analysis of the density", "program": "our DFT code", "known_error": "In our tests on over 100 crystals, our DFT code's and VASP's mean charges of an element differed by 0.01 e in the median, and by about 0.3 e at most, in perchlorates, where our DFT code's match a calculation with all the electrons."}, "notes": ["Sites are numbered by element in the order of the structure's list, and are given only where an element's atoms differ by 0.05 e or more.", "A Bader charge is not an oxidation state: in a salt it's usually smaller, and in an alloy it also counts how the atoms share the space.", "Our own script averages the atoms' charges, and gives any maximum of the density on a bond between two like atoms of a non-metal or metalloid to those atoms.", "Electrons between the atoms, as in an electride, count as an atom's unless the density has a maximum there.", "The values leave out spin–orbit coupling."], "caution": "The crystal's structure or ground state is in some doubt; see the notes after the results.", "structure": {"cell": {"a": 4.42, "c": 6.733}, "sites": [["Ti", "1a", 0, 0, 0], ["Ti", "1c", 0.5, 0.5, 0.5], ["Pd", "2g", 0, 0.5, 0.2775], ["Au", "2g", 0, 0.5, 0.7353], ["In", "1b", 0.5, 0.5, 0], ["Al", "1d", 0, 0, 0.5]], "relaxed_in": "r²SCAN", "starting_structure": "a calculated one from the Open Quantum Materials Database"}, "values": {"mean_charges_e": {"Ti": 1.5, "Pd": -1.13, "Au": -1.44, "In": 0.41, "Al": 1.73}, "charges_of_unlike_sites_e": {"Ti1": 1.45, "Ti2": 1.55}, "mean_basin_volumes_Å3": {"Ti": 10.3, "Pd": 20.2, "Au": 23.0, "In": 17.1, "Al": 7.3}}, "ground_state": {"method": "r²SCAN", "program": "our DFT code", "energy_above_hull_meV_per_atom": 60, "magnetic_order": "ferromagnetic", "kind_of_order_is_decided_in_this_method": false}, "notes_on_the_results": {"notes": ["The remaining notes are on the crystal's structure and ground state.", "The magnetic order is undecided, since the lowest states are too close to rank with confidence. DFT often gives a metal weak moments that the real one lacks, so this one's may not be real."]}, "run_times": {"this_property": ["Our DFT code, r²SCAN single point with Bader charges (8 atoms, 640 k-points, spin-polarised): 2.2 min on 4 vCPUs (AMD EPYC)."]}}